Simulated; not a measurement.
{"formula": "PbWO4", "space_group": "I4_1/a", "property": "Bader charges", "method": {"name": "r²SCAN, with Bader's analysis of the density", "program": "our DFT code", "known_error": "In our tests on over 100 crystals, our DFT code's and VASP's mean charges of an element differed by 0.01 e in the median, and by about 0.3 e at most, in perchlorates, where our DFT code's match a calculation with all the electrons."}, "notes": ["A Bader charge is not an oxidation state: in a salt it's usually smaller, and in an alloy it also counts how the atoms share the space.", "Our own script averages the atoms' charges, and gives any maximum of the density on a bond between two like atoms of a non-metal or metalloid to those atoms.", "The values leave out spin–orbit coupling.", "The remaining notes are on the crystal's structure and ground state.", "In a wide-gap oxide of Ti, V, Nb, Ta, Mo or W, the gap in r²SCAN is typically 0 to 15% below the measured edge of absorption, by our tests.", "With spin–orbit coupling a gap in r²SCAN is usually too narrow, so it needn't be nearer the real one than the gap without."], "structure": {"origin_choice": 2, "cell": {"a": 5.481, "c": 12.03}, "sites": [["Pb", "4a", 0, 0.25, 0.125], ["W", "4b", 0, 0.25, 0.625], ["O", "16f", 0.1412, 0.0182, 0.7073]], "relaxed_in": "r²SCAN", "starting_structure": "a measured one from the Crystallography Open Database"}, "values": {"mean_charges_e": {"Pb": 1.57, "W": 2.96, "O": -1.13}, "mean_basin_volumes_Å3": {"Pb": 20.2, "W": 10.5, "O": 14.9}}, "ground_state": {"method": "r²SCAN", "program": "our DFT code", "energy_above_hull_meV_per_atom": 0, "magnetic_order": "none"}, "run_times": {"this_property": ["Our DFT code, r²SCAN single point with Bader charges (12 atoms, 200 k-points): 12 s on 4 vCPUs (AMD EPYC)."]}}